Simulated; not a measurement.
{"formula": "VNiAl", "space_group": "Cmcm", "property": "magnetic moments under pressure", "method": {"name": "r²SCAN, from cells of slightly less and more volume with the shape and atoms relaxed, at 0 K", "program": "dft", "known_error": "In our tests of r²SCAN on three strongly magnetic metals, the net moment's fall with pressure was within 12% of the measured one in two of them, but three times too small in YFe₂, and in 29 crystals whose d ln m/d ln V was 1 or more, another meta-GGA found no magnetic order in half, and typically differed by a factor of two in the rest."}, "notes": ["The remaining notes are on the crystal's structure and ground state.", "r²SCAN can give a metal moments that are too large, or that the real one lacks, and can choose the wrong order."], "structure": {"cell": {"a": 3.05, "b": 12.519, "c": 3.914}, "sites": [["V", "4c", 0, 0.2459, 0.25], ["Ni", "4c", 0, 0.5808, 0.25], ["Al", "4c", 0, 0.921, 0.25]], "relaxed_in": "r²SCAN", "starting_structure": "a calculated one from the Alexandria database"}, "values": {"log_moment_slope_with_log_volume": 5.41, "hydrostatic_bulk_modulus_GPa": 156}, "ground_state": {"method": "r²SCAN", "program": "dft", "energy_above_hull_meV_per_atom": 29, "magnetic_order": "antiferromagnetic"}, "notes_on_the_results": {"notes": ["With 2% less and more volume (steps of 0.02 in ln V), and the shape and atoms relaxed, in the same magnetic order, the pressure changes by +3.27 and −2.99 GPa, which is a bulk modulus of 156 GPa. Each 1% of volume changes a by 0.36%, b by 0.31% and c by 0.33%.", "The integral of the spin density's size, which is 0.39 μB per atom, changes by −11.37% when squeezed and by +10.28% when stretched, so d ln m/d ln V is 5.41."]}, "run_times": {"this_property": ["r²SCAN relaxation in a fixed cell, 8 runs (6 atoms, 1,120 k-points, spin-polarised): from 16 s (1 step) to 34 s (3 steps) on 16 vCPUs (AMD EPYC), summing to 3.1 min."]}}